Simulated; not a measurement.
{"formula": "C14H11NO2", "space_group": "P-1", "property": "spin–orbit splittings at the band edges", "method": {"name": "r²SCAN with spin–orbit coupling", "program": "dft", "known_error": "In our tests on 11 semiconductors with no atom heavier than tellurium, r²SCAN's split-off energies were typically 5% under the measured ones (in Carrier and Wei, arXiv:cond-mat/0403409), while its gaps are usually too narrow, and its spin splittings have had only one test against measurement (Sakano et al., arXiv:1205.3005)."}, "notes": ["The bands, and so the gap, were made self-consistent with spin–orbit coupling, with no atom moved.", "The crystal has an inversion, which with time reversal keeps every level twofold, so no band's spins are split.", "Coordinates of k are in the reciprocal axes of the conventional cell.", "The remaining notes are on the crystal's structure and ground state.", "In a crystal of molecules, the gap in r²SCAN+rVV10 was typically 35 to 45% narrower than by G₀W₀ in our tests."], "values": {"r²SCAN_gap_without_the_coupling_eV": 2.3, "r²SCAN_gap_with_the_coupling_eV": 2.3, "valence_top_at": "zone-boundary point k = (0.5, 0, −0.5)", "conduction_bottom_at": "near k = (−0.46, 0.54, 0.17)", "valence_spin_splitting_meV": 0, "valence_spin_splitting_coefficient_α_eV_Å": 0, "conduction_spin_splitting_meV": 0, "conduction_spin_splitting_coefficient_α_eV_Å": 0}, "structure": {"cell": {"a": 7.689, "b": 7.686, "c": 9.017, "alpha": 90.54, "beta": 101.63, "gamma": 96.14}, "sites": [["C", "2i", 0.0311, 0.3896, 0.3229], ["C", "2i", 0.022, 0.2047, 0.5375], ["C", "2i", 0.0661, 0.7224, 0.5945], ["C", "2i", 0.1446, 0.2399, 0.97], ["C", "2i", 0.215, 0.4246, 0.3696], ["C", "2i", 0.2056, 0.2384, 0.5831], ["C", "2i", 0.2189, 0.071, 0.0122], ["C", "2i", 0.259, 0.7698, 0.6476], ["C", "2i", 0.268, 0.027, 0.1643], ["C", "2i", 0.302, 0.3473, 0.4984], ["C", "2i", 0.3196, 0.8205, 0.9369], ["C", "2i", 0.3448, 0.7142, 0.8067], ["C", "2i", 0.3465, 0.8748, 0.201], ["C", "2i", 0.375, 0.7684, 0.0848], ["H", "2i", 0.0372, 0.55, 0.7774], ["H", "2i", 0.0556, 0.8814, 0.3996], ["H", "2i", 0.0663, 0.2306, 0.8548], ["H", "2i", 0.0619, 0.2757, 0.048], ["H", "2i", 0.2546, 0.3448, 0.9763], ["H", "2i", 0.2909, 0.5086, 0.3039], ["H", "2i", 0.2466, 0.1136, 0.2529], ["H", "2i", 0.2733, 0.1772, 0.6829], ["H", "2i", 0.3854, 0.8433, 0.3192], ["H", "2i", 0.446, 0.3698, 0.5319], ["H", "2i", 0.4386, 0.6492, 0.1053], ["O", "2i", 0.357, 0.8471, 0.5732], ["O", "2i", 0.4325, 0.5903, 0.8187], ["N", "2i", 0.2418, 0.9667, 0.9]], "relaxed_in": "r²SCAN+rVV10", "starting_structure": "a measured one from the Crystallography Open Database"}, "ground_state": {"method": "r²SCAN+rVV10", "program": "dft", "energy_above_hull_meV_per_atom": 227, "magnetic_order": "none"}, "notes_on_the_results": {"notes": ["Without the coupling, neither edge is a threefold level that lies clear of the other bands, so no split-off energy is given.", "The remaining notes are on the crystal's structure and ground state.", "Its volume ends 9% smaller than in the measured structure from which it began. The calculation leaves out thermal and zero-point expansion."]}, "run_times": {"this_property": ["r²SCAN single point, 2 runs (56 atoms): 10 s (18 k-points) and 24 s (75 k-points) on 16 vCPUs (Intel Xeon).", "r²SCAN single point with band energies, 3 runs (56 atoms, 18 k-points): from 16 s (bands at 15 k-points) to 35 s (bands at 59 k-points) on 16 vCPUs (Intel Xeon), summing to 84 s.", "r²SCAN+SOC single point with band energies (56 atoms, 18 k-points, with a search for the band edges over many further k-points): 23 s on 16 vCPUs (Intel Xeon).", "Together these used 38 vCPU-minutes."]}}